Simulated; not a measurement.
{"formula": "MnCr2VTe6", "space_group": "R3", "property": "relaxed structure and formation energy", "method": {"name": "r²SCAN+rVV10", "program": "dft"}, "notes": ["A learned potential took the relaxation's first steps, and DFT finished it. No distortion of lower symmetry was looked for, except any that an order of spins or orbitals brings, so the crystal may be unstable against one.", "The values with spin–orbit coupling rest on a further run, with no atom moved and the spins started along c. All the others leave it out.", "The hull is built from a list of measured and predicted phases of these elements, in the same method. Most of those were relaxed by a learned potential and then loosely by DFT, which in a few left the potential's cell as it was.", "In our tests the cohesive energies of 22 transition metals missed by 0.4 eV per atom on average, and a compound carries its elements' errors in proportion.", "The states at the Fermi level are averaged over about 0.1 eV.", "A label such as Cr1 counts that element's sites, in the structure's order.", "Our list of phases has no other structure of this formula, so none was compared.", "r²SCAN+rVV10 can give a metal moments that are too large, or that the real one lacks, and can choose the wrong order."], "values": {"formation_energy_eV_per_atom": -0.446, "energy_above_hull_meV_per_atom": 64, "cohesive_energy_eV_per_atom": 3.54, "band_gap_eV": 0.0, "states_at_fermi_level_per_eV_per_atom": 0.48, "unenhanced_sommerfeld_coefficient_mJ_per_K2_per_mol_of_atoms": 1.12, "density_g_per_cm3": 6.38, "volume_Å3_per_atom": 25.4, "magnetic_order": "ferromagnetic", "kind_of_order_is_decided_in_this_method": true, "net_moment_μB_per_formula_unit": 12.07, "formation_energy_with_spin_orbit_eV_per_atom": -0.442, "band_gap_with_spin_orbit_eV": 0.0, "states_at_fermi_level_with_spin_orbit_per_eV_per_atom": 0.49, "dimensions_of_bonding": 3, "is_polar": true, "nearest_neighbours_Å": {"V–Te": 2.7, "Cr–Te": 2.72, "Mn–Te": 2.73}, "neighbours": {"Mn": "6 Te (3 at 2.73 and 3 at 2.80 Å) [MnTe₆ octahedron, angles 86 to 98°]", "Cr1": "6 Te (3 at 2.72 and 3 at 2.77 Å) [CrTe₆ octahedron, angles 86 to 98°]", "Cr2": "6 Te (3 at 2.73 and 3 at 2.78 Å) [CrTe₆ octahedron, angles 86 to 97°]", "V": "6 Te (3 at 2.70 and 3 at 2.81 Å) [VTe₆ octahedron, angles 85 to 100°]", "Te1": "1 V at 2.70 Å, 2 Cr at 2.73 and 2.77 Å and 1 Mn at 2.80 Å", "Te2": "2 Cr at 2.72 and 2.78 Å, 1 Mn at 2.73 Å and 1 V at 2.81 Å"}, "shortest_distances_of_other_pairs_Å": {"Mn–Cr": 3.43, "Cr–V": 3.47}, "lowest_mixture_of_other_formulas": [{"formula": "MnCr2Te4", "space_group": "Fd-3m", "share_of_atoms": 0.7, "formation_energy_eV_per_atom": -0.494, "structure_is_by_analogy": true}, {"formula": "VTe2", "space_group": "Pa-3", "share_of_atoms": 0.3, "formation_energy_eV_per_atom": -0.547, "structure_is_by_analogy": true}], "energy_above_that_mixture_meV_per_atom": 64}, "structure": {"cell": {"a": 6.936, "c": 18.288}, "sites": [["Mn", "3a", 0, 0, 0], ["Cr", "3a", 0, 0, 0.1876], ["Cr", "3a", 0, 0, 0.6876], ["V", "3a", 0, 0, 0.4977], ["Te", "9b", -0.0017, 0.3154, 0.095], ["Te", "9b", 0.0195, 0.669, 0.2607]], "relaxed_in": "r²SCAN+rVV10", "before_relaxation": {"source": "a calculated one from the Alexandria database", "space_group": "R3", "cell": {"a": 6.98, "c": 18.073}, "sites": [["Mn", "3a", 0, 0, 0], ["Cr", "3a", 0, 0, 0.182], ["Cr", "3a", 0, 0, 0.6817], ["V", "3a", 0, 0, 0.5036], ["Te", "9b", 0.0027, 0.3222, 0.0913], ["Te", "9b", 0.0127, 0.6683, 0.2573]]}}, "notes_on_the_results": {"notes": ["Through its 6 Te, Mn shares a face with 1 Cr, edges with 3 Cr, and corners with 3 Cr and 6 V. Through its 6 Te, Cr1 shares a face with 1 Mn, edges with 3 V, and corners with 3 Mn and 6 Cr (Cr–Te–Cr 133°). Through its 6 Te, Cr2 shares a face with 1 V, edges with 3 Mn, and corners with 6 Cr (Cr–Te–Cr 133°) and 3 V. Through its 6 Te, V shares a face with 1 Cr, edges with 3 Cr, and corners with 6 Mn and 3 Cr.", "The formation energy is relative to antiferromagnetic δ-Mn (lower in r²SCAN+rVV10 than its usual form), antiferromagnetic bcc Cr, bcc V and trigonal Te."], "on_the_method": {"known_error": "On compounds with a large volume per atom in our tests, it missed measured formation enthalpies by 0.06 eV per atom and volumes by 1.7% on average. Its competing phases and elements may have used any of our builds. Put on one zero, their energies agreed within 0.13 meV per atom in nine of ten, but about one magnetic run in fifty ended in another state."}}, "run_times": {"relaxation_and_ground_state": ["The learned potential PET-OMat, first guess at the structure, which DFT may not use (10 atoms): 10 s on 4 vCPUs (AMD EPYC).", "r²SCAN+rVV10 single point (10 atoms, 50 k-points, spin-polarised): 22 s on 4 vCPUs (AMD EPYC).", "r²SCAN+rVV10 single point, 35 runs (spin-polarised): from 9 s (10 atoms, 5×5×5 k-mesh, light settings) to 43 s (20 atoms, 196 k-points) on 16 vCPUs (AMD EPYC), summing to 11 min.", "r²SCAN+rVV10 relaxation, 3 runs (spin-polarised): from 28 s (10 atoms, 162 k-points, 6 steps) to 56 s (20 atoms, 81 k-points, 6 steps) on 16 vCPUs (AMD EPYC), summing to 2.1 min.", "r²SCAN+rVV10 single point with band energies (10 atoms, 7×7×7 k-mesh, bands at 172 k-points, spin-polarised): 50 s on 16 vCPUs (AMD EPYC).", "r²SCAN+rVV10 single point with density of states (10 atoms, 98 k-points, 784-point k-mesh for the density of states, spin-polarised): 32 s on 16 vCPUs (AMD EPYC).", "r²SCAN+rVV10+SOC single point with density of states (10 atoms, 98 k-points, 784-point k-mesh for the density of states): 94 s on 16 vCPUs (AMD EPYC).", "Together these used 4.3 vCPU-hours."]}}